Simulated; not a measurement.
{"material": "amorphous Hf₀.₇Ca₀.₃O₁.₇ on GaN", "family": "amorphous insulators on GaN and silicon carbide", "design": {"channel": "GaN", "host": "Hf", "guest": "Ca", "share": 0.3, "nitrogen": 0}, "what": "one cell of amorphous Hf₀.₇Ca₀.₃O₁.₇", "formula": "Ca11Hf26O63", "method": "Quenched from the melt with the learned potential PET-MAD, which also gave the vibrations, and relaxed with its cell in r²SCAN (our DFT code). The gap with vibrations is from one snapshot, so its difference from the gap at rest is noisy. A gap is at Γ. It passes over one filled level for every 20 anions, and up to as many empty ones that are spread over fewer than ten atoms. The optical permittivity is from r²SCAN in VASP.", "check_against_measurements": {"summary": "Barriers for holes were compared with 18 photoemission values from three groups, mostly of simple oxides on GaN. A change of insulator within one group's values was 0.63 eV off, against 1.03 eV for predicting no change, but among the metal oxides alone it was hardly better than predicting no change. Barriers for electrons failed the same check (1.6 eV off, no better than no change), and oxynitrides, the interface's own dipole and the other properties are unchecked.", "properties": {"barrier for holes": {"bar": "missed, with an error in a change of 0.63 eV, where 0.5 was allowed and predicting no change gives 1.03", "least_change_taken_as_resolved": "0.65 eV"}}, "failed": {"barrier for electrons": "an error in a change of 1.63 eV, against a bar of 0.50 and 1.60 for predicting no change"}}, "known_limit": "Against 12 measured cases on GaN and SiC, ten of this method's conduction edges were within about 0.8 eV, as often high as low. MgO's was about 3 eV too low, and that of an oxide of Al and Ti 1.5 eV too high. So a change in the barrier for electrons between insulators was no better than predicting none.", "caveats": ["By our own rule, a cell is partly crystallised if its cations' strongest Bragg peak is over half a perfect crystal's. Glassy ones have 0.15 to 0.4 of it, and some lie between.", "The hybrid's gaps of these glasses can miss those of real films by about 2 eV either way. Silica's is 9.9 eV against a measured 8.9 (Afanas'ev and Stesmans, 2000), and MgO's barriers on GaN are 2.3 eV for holes and 0.1 for electrons, against a measured 1.2 and 2.8 (Supardan and colleagues, 2019)."], "quench_ps": 14.1, "partly_crystallised": false, "density_g_cm3": 7.238, "optical_permittivity_zz": 3.763, "gap_ev": {"r2scan": 4.642, "hse06": 5.666, "dielectric_dependent_pbe0": 6.56, "dielectric_dependent_pbe0_with_vibrations": 6.321}, "cations": {"Ca": {"anions_around": 5.818, "median_bond_angstrom": 2.373}, "Hf": {"anions_around": 6.115, "median_bond_angstrom": 2.093}}, "largest_force_left_ev_angstrom": 0.037, "structure_from_learned_potential": {"lattice_angstrom": [[11.205, 0.0, 0.0], [0.0, 11.205, 0.0], [0.0, 0.0, 11.205]], "sites_fractional": [["O", 0.9831, 0.1657, 0.2102], ["Ca", 0.615, 0.6572, 0.8982], ["Hf", 0.124, 0.359, 0.4061], ["O", 0.3269, 0.0736, 0.1468], ["Ca", 0.4407, 0.6633, 0.3384], ["O", 0.4218, 0.0347, 0.9406], ["O", 0.8577, 0.246, 0.9916], ["Ca", 0.6163, 0.9498, 0.8867], ["O", 0.2472, 0.6572, 0.3081], ["Hf", 0.8598, 0.6771, 0.6713], ["Hf", 0.1264, 0.8553, 0.7238], ["O", 0.1873, 0.5971, 0.6817], ["O", 0.1074, 0.0164, 0.6482], ["O", 0.7246, 0.7522, 0.7593], ["O", 0.3944, 0.5677, 0.0525], ["Hf", 0.1689, 0.6641, 0.4899], ["O", 0.95, 0.3062, 0.4426], ["O", 0.3362, 0.32, 0.121], ["Hf", 0.9908, 0.6881, 0.9711], ["O", 0.4316, 0.3025, 0.9122], ["O", 0.1579, 0.2346, 0.5587], ["Hf", 0.5724, 0.3271, 0.7869], ["O", 0.7868, 0.0317, 0.4378], ["O", 0.6098, 0.4612, 0.9227], ["O", 0.2388, 0.8169, 0.5795], ["O", 0.0208, 0.8389, 0.8772], ["O", 0.0281, 0.0467, 0.3912], ["O", 0.7098, 0.5307, 0.3333], ["O", 0.4902, 0.1626, 0.3477], ["Hf", 0.4326, 0.9998, 0.3838], ["Hf", 0.1794, 0.0667, 0.4889], ["Hf", 0.3817, 0.2918, 0.2951], ["O", 0.4998, 0.8689, 0.7196], ["O", 0.9459, 0.594, 0.8149], ["O", 0.5374, 0.7227, 0.5431], ["O", 0.3058, 0.3927, 0.4173], ["Hf", 0.1479, 0.082, 0.2125], ["O", 0.7566, 0.186, 0.2386], ["Hf", 0.8023, 0.146, 0.8029], ["O", 0.0353, 0.4407, 0.982], ["O", 0.6007, 0.0095, 0.0982], ["O", 0.5709, 0.9769, 0.4967], ["O", 0.8331, 0.1777, 0.6175], ["Hf", 0.1576, 0.7987, 0.2337], ["Ca", 0.817, 0.4446, 0.9356], ["O", 0.98, 0.1365, 0.8157], ["Hf", 0.1166, 0.2124, 0.7339], ["Hf", 0.6447, 0.8521, 0.6104], ["Ca", 0.2002, 0.5243, 0.1256], ["O", 0.347, 0.0433, 0.5348], ["Hf", 0.8636, 0.3544, 0.6004], ["Hf", 0.9886, 0.3126, 0.1017], ["O", 0.4647, 0.8641, 0.2717], ["Hf", 0.7084, 0.1469, 0.0652], ["O", 0.71, 0.0104, 0.698], ["O", 0.7993, 0.0235, 0.9477], ["Hf", 0.1097, 0.4967, 0.8048], ["Hf", 0.4844, 0.4117, 0.0504], ["O", 0.3457, 0.6165, 0.5179], ["O", 0.0795, 0.512, 0.4768], ["O", 0.2195, 0.1949, 0.3406], ["O", 0.1704, 0.6226, 0.9327], ["Hf", 0.6905, 0.3648, 0.272], ["Ca", 0.9957, 0.0203, 0.978], ["O", 0.0718, 0.9353, 0.1482], ["O", 0.619, 0.3034, 0.1075], ["Ca", 0.3308, 0.439, 0.62], ["O", 0.1371, 0.1785, 0.0495], ["Hf", 0.8815, 0.1579, 0.3628], ["Ca", 0.9292, 0.8891, 0.4722], ["O", 0.6412, 0.1757, 0.892], ["Ca", 0.6265, 0.5381, 0.5198], ["Hf", 0.44, 0.9294, 0.0984], ["Hf", 0.6666, 0.1297, 0.5444], ["O", 0.7112, 0.2908, 0.45], ["O", 0.0011, 0.3687, 0.7097], ["O", 0.0947, 0.394, 0.2342], ["O", 0.8463, 0.4064, 0.1746], ["Ca", 0.8749, 0.5946, 0.2318], ["O", 0.8295, 0.6424, 0.0265], ["O", 0.2801, 0.8245, 0.8079], ["Hf", 0.337, 0.7103, 0.9442], ["O", 0.0109, 0.7621, 0.6216], ["O", 0.0563, 0.7667, 0.3798], ["O", 0.4263, 0.6352, 0.8026], ["O", 0.8054, 0.5237, 0.6035], ["Ca", 0.4027, 0.0471, 0.7293], ["O", 0.5447, 0.1908, 0.6637], ["O", 0.5246, 0.438, 0.6607], ["O", 0.7578, 0.332, 0.7615], ["O", 0.5056, 0.4224, 0.2581], ["Hf", 0.3873, 0.7328, 0.6595], ["O", 0.5, 0.7993, 0.9832], ["O", 0.2407, 0.1264, 0.8268], ["Hf", 0.3158, 0.1738, 0.9847], ["O", 0.7845, 0.767, 0.532], ["O", 0.2177, 0.3592, 0.7823], ["O", 0.2877, 0.8093, 0.093], ["O", 0.053, 0.6781, 0.141], ["O", 0.2409, 0.9566, 0.3367]]}, "structure_after_r2scan": {"lattice_angstrom": [[11.569, -0.15, -0.053], [-0.15, 11.14, -0.071], [-0.053, -0.071, 10.843]], "sites_fractional": [["O", 0.9946, 0.1482, 0.1922], ["Ca", 0.5719, 0.6321, 0.8362], ["Hf", 0.1361, 0.338, 0.4152], ["O", 0.3621, 0.0671, 0.1783], ["Ca", 0.432, 0.6599, 0.3433], ["O", 0.423, 0.0293, 0.9433], ["O", 0.8482, 0.249, 0.9892], ["Ca", 0.6351, 0.9252, 0.8825], ["O", 0.2446, 0.6494, 0.3103], ["Hf", 0.8502, 0.6924, 0.682], ["Hf", 0.115, 0.8419, 0.7307], ["O", 0.1199, 0.6449, 0.6805], ["O", 0.1257, 0.0147, 0.6796], ["O", 0.7101, 0.7569, 0.7604], ["O", 0.3838, 0.5593, 0.042], ["Hf", 0.1567, 0.654, 0.4855], ["O", 0.9555, 0.2957, 0.4387], ["O", 0.3452, 0.3153, 0.1266], ["Hf", 0.9929, 0.6951, 0.9837], ["O", 0.4454, 0.3068, 0.9119], ["O", 0.1516, 0.2097, 0.5574], ["Hf", 0.589, 0.331, 0.7921], ["O", 0.7867, 0.0316, 0.4266], ["O", 0.6157, 0.4694, 0.9396], ["O", 0.2162, 0.8304, 0.5633], ["O", 0.0226, 0.8449, 0.8892], ["O", 0.0344, 0.0344, 0.3953], ["O", 0.7174, 0.5373, 0.3272], ["O", 0.5073, 0.1771, 0.3698], ["Hf", 0.4238, 0.0091, 0.3657], ["Hf", 0.1817, 0.029, 0.5056], ["Hf", 0.3914, 0.2912, 0.3077], ["O", 0.4982, 0.8734, 0.7155], ["O", 0.9297, 0.5991, 0.8287], ["O", 0.5204, 0.7246, 0.5329], ["O", 0.3122, 0.3867, 0.4333], ["Hf", 0.158, 0.0689, 0.2131], ["O", 0.7778, 0.1972, 0.2339], ["Hf", 0.8084, 0.1526, 0.8029], ["O", 0.036, 0.4236, 0.9788], ["O", 0.6092, 0.996, 0.0944], ["O", 0.5672, 0.9805, 0.4793], ["O", 0.8221, 0.1819, 0.6132], ["Hf", 0.161, 0.7881, 0.2327], ["Ca", 0.8126, 0.4636, 0.9521], ["O", 0.9828, 0.144, 0.8186], ["Hf", 0.1231, 0.2153, 0.7379], ["Hf", 0.6338, 0.8585, 0.5946], ["Ca", 0.1979, 0.5041, 0.1178], ["O", 0.351, 0.0383, 0.5314], ["Hf", 0.8622, 0.3582, 0.5928], ["Hf", 0.9728, 0.315, 0.1102], ["O", 0.4625, 0.8586, 0.2736], ["Hf", 0.7056, 0.1451, 0.0641], ["O", 0.6982, 0.0137, 0.6878], ["O", 0.8008, 0.0247, 0.945], ["Hf", 0.09, 0.5019, 0.7965], ["Hf", 0.4878, 0.417, 0.0596], ["O", 0.323, 0.6209, 0.5318], ["O", 0.0885, 0.4925, 0.4823], ["O", 0.2344, 0.1846, 0.3403], ["O", 0.1621, 0.6207, 0.9295], ["Hf", 0.6957, 0.3692, 0.2754], ["Ca", 0.9923, 0.0233, 0.9858], ["O", 0.0708, 0.9184, 0.1501], ["O", 0.6138, 0.2952, 0.1166], ["Ca", 0.3587, 0.4553, 0.6413], ["O", 0.1688, 0.137, 0.0437], ["Hf", 0.8986, 0.1446, 0.3563], ["Ca", 0.908, 0.8741, 0.4493], ["O", 0.6443, 0.1748, 0.8873], ["Ca", 0.6483, 0.5611, 0.5149], ["Hf", 0.45, 0.918, 0.0932], ["Hf", 0.6601, 0.1369, 0.5286], ["O", 0.7124, 0.3114, 0.4554], ["O", 0.999, 0.3631, 0.7041], ["O", 0.1007, 0.3724, 0.2364], ["O", 0.8502, 0.4181, 0.1754], ["Ca", 0.8893, 0.6053, 0.2517], ["O", 0.8453, 0.6566, 0.0553], ["O", 0.2759, 0.8257, 0.8044], ["Hf", 0.3259, 0.7052, 0.9409], ["O", 0.9648, 0.8149, 0.6331], ["O", 0.0419, 0.7463, 0.3754], ["O", 0.3878, 0.6301, 0.7756], ["O", 0.8229, 0.5331, 0.5992], ["Ca", 0.4206, 0.0635, 0.729], ["O", 0.5503, 0.2108, 0.6528], ["O", 0.5536, 0.4707, 0.6838], ["O", 0.7652, 0.3411, 0.7661], ["O", 0.5083, 0.431, 0.265], ["Hf", 0.3708, 0.7582, 0.6494], ["O", 0.4915, 0.7845, 0.9701], ["O", 0.2685, 0.1625, 0.8179], ["Hf", 0.3332, 0.1709, 0.9896], ["O", 0.762, 0.7554, 0.5248], ["O", 0.2117, 0.3874, 0.7621], ["O", 0.2869, 0.8082, 0.0914], ["O", 0.066, 0.6562, 0.1449], ["O", 0.238, 0.94, 0.3351]]}, "run_times": ["r²SCAN and HSE06 on the channel's crystal in our DFT code (4 atoms): 11 s on 16 vCPUs (Intel Xeon).", "melt, quench and vibrations of the glass with PET-MAD, 6 runs (100 atoms): 1,491 to 6,026 s each on 4 vCPUs (AMD EPYC).", "r²SCAN relaxation of the glass in our DFT code, 6 runs (100 atoms): 121 to 696 s each on 16 vCPUs (AMD EPYC).", "levels of the glass in our DFT code, once with HSE06 and twice with dielectric-dependent PBE0, 6 runs (100 atoms): 595 to 1,280 s each on 16 vCPUs (AMD EPYC, Intel Xeon).", "melt and quench of the insulator on the channel with PET-MAD, 10 runs (285 atoms): 694 to 2,800 s each on 16 vCPUs (AMD EPYC, Intel Xeon).", "r²SCAN relaxation of the stack in our DFT code, 10 runs (375 atoms): 449 to 1,456 s each on 16 vCPUs (AMD EPYC, Intel Xeon)."]}